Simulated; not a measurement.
{"formula": "Sr2YCo2GaO7", "space_group": "Ima2", "property": "magnetic ordering temperature, exchange couplings and magnons", "method": {"name": "r²SCAN linear response, with a classical Monte Carlo", "program": "The DFT code and UppASD 6.0.2"}, "notes": ["The spins are turned slightly, with all the electrons free to relax, and the energy is mapped on E = −Σ J e·e over pairs of unit vectors, so a positive J favours parallel spins.", "The magnons are from linear spin-wave theory without anisotropy.", "The response leaves out the U with which the crystal was relaxed.", "The Curie–Weiss temperature is much rougher than an ordering temperature, and can have the wrong sign where couplings compete.", "A coupling's neighbours are the number of such pairs that an atom of its first site has, on average.", "With the same couplings, quantum spins S would have mean-field and Curie–Weiss temperatures (S + 1)/S times as large as these classical ones.", "The remaining notes are on the crystal's structure and ground state.", "In our tests on oxides, the gap in r²SCAN with a U missed measured ones by 0.5 eV on average, and was about as often too wide as too narrow.", "r²SCAN+U can choose the wrong magnetic order, or give one to a crystal that really has none."], "values": {"neel_temperature_K": 125, "mean_field_temperature_K": 228, "curie_weiss_temperature_K": -234, "model_keeps_the_order": true, "magnon_bandwidth_meV": 45, "fastest_magnon_speed_km_per_s": 17, "slowest_magnon_speed_km_per_s": 6.8, "mean_spins_with_what_they_induce_μB": {"Co": 2.85}, "chief_couplings": [{"pair": "Co–Co", "distance_Å": 3.53, "neighbours": 1, "spins": "opposed", "J_meV": -3.1}, {"pair": "Co–Co", "distance_Å": 3.9, "neighbours": 2, "spins": "opposed", "J_meV": -19.9}, {"pair": "Co–Co", "distance_Å": 4.0, "neighbours": 2, "spins": "opposed", "J_meV": -7.2}, {"pair": "Co–Co", "distance_Å": 5.3, "neighbours": 4, "spins": "parallel", "J_meV": -0.6}, {"pair": "Co–Co", "distance_Å": 5.66, "neighbours": 2, "spins": "parallel", "J_meV": 1.8}, {"pair": "Co–Co", "distance_Å": 7.6, "neighbours": 1, "spins": "opposed", "J_meV": -1.6}, {"pair": "Co–Co", "distance_Å": 7.89, "neighbours": 2, "spins": "parallel", "J_meV": -0.9}, {"pair": "Co–Co", "distance_Å": 7.89, "neighbours": 2, "spins": "parallel", "J_meV": 0.0}]}, "structure": {"cell": {"a": 22.26, "b": 5.66, "c": 5.504}, "sites": [["Sr", "8c", 0.1513, 0.0262, 0], ["Y", "4a", 0, 0, 0.0134], ["Co", "8c", 0.0794, 0.5063, 0.0115], ["Ga", "4b", 0.25, 0.5743, 0.9738], ["O", "4b", 0.25, 0.6326, 0.6359], ["O", "8c", 0.0643, 0.2225, 0.2409], ["O", "8c", 0.0668, 0.7205, 0.2929], ["O", "8c", 0.1765, 0.0533, 0.5401]], "relaxed_in": "r²SCAN+U (U = 2.3 eV on Co)", "starting_structure": "a calculated one from the Materials Project"}, "ground_state": {"method": "r²SCAN+U", "program": "dft", "energy_above_hull_meV_per_atom": 27, "magnetic_order": "antiferromagnetic"}, "notes_on_the_results": {"notes": ["In this calculation it is an insulator.", "All of one atom's couplings add up to: Co +58.9 meV. In such a sum each counts as positive where it favours this order. The model fades them out between 7 and 14 Å, and each sum is of the faded ones, though the chief couplings are given whole. In the model, parallel spins lie 60 meV per spin above this order, with the structure held.", "In the model this order is stable against every small turn, so no spiral, canting or other order lies lower.", "The response is on a k-mesh of 30 points, with a smearing of 0.05 eV.", "The remaining notes are on the crystal's structure and ground state.", "The crystal's relaxation began in space group P1 with 26 atoms in the primitive cell, and ended within 0.03 Å of the higher symmetry of space group Ima2."]}, "run_times": {"this_property": ["r²SCAN single point (52 atoms, 24 k-points, spin-polarised, light settings): 96 s on 16 vCPUs (AMD EPYC).", "r²SCAN single point with exchange couplings (52 atoms, 30 k-points, spin-polarised): 15 min on 16 vCPUs (Intel Xeon).", "UppASD, classical Heisenberg Monte Carlo temperature scan with the model's ground state and spin waves (8 spins and 496 couplings per cell, supercells of some thousands of spins): 6.5 min on 2 vCPUs (AMD EPYC).", "Together these used 4.8 vCPU-hours."]}}